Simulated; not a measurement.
{"formula": "Tl2PuBr2Cl4", "space_group": "C2/m", "property": "electric field gradients and quadrupole couplings", "method": {"name": "r²SCAN+U (U = 1 eV on Pu)", "program": "dft", "known_error": "In our tests on 74 crystals, none a known magnet or with a U, 83 quadrupole couplings lay typically 10% from the measured ones, but small ones can be far off, and in four salts with nearly degenerate d orbitals Fe's Mössbauer splittings were mostly 1.6 to 3 times too large."}, "notes": ["The gradients are for atoms at rest. Vzz is the tensor's principal value of largest size. A coupling is the size of eQVzz/h, for the isotope's tabulated quadrupole moment Q (Stone, IAEA, INDC(NDS)-0833, 2021).", "Spin–orbit coupling is left out, which can move the gradients at and beside Tl and Pu. In our tests it moved some heavy elements' by next to nothing, and Bi's in Bi₂Se₃ by over half.", "We haven't compared a gradient at Tl with measurement, so the known error doesn't cover it.", "The gradients are those of the magnetic state, whose order, uneven filling of the orbitals or slight distortion can give a site a gradient or an asymmetry that the structure's symmetry forbids. Where it makes a site's atoms differ, the largest is given. An NQR line leaves out the hyperfine field of that order, which would split it.", "The remaining notes are on the crystal's structure and ground state.", "r²SCAN+U can choose the wrong magnetic order, or give one to a crystal that really has none."], "caution": "Some of these results are doubtful; see the notes after them.", "values": {"sites": {"Tl": {"Vzz_1e21_V_per_m2": 3.0, "asymmetry": 0.89}, "Pu": {"Vzz_1e21_V_per_m2": null}, "Br": {"Vzz_1e21_V_per_m2": 8.97, "asymmetry": 0.02, "isotope": "79Br", "quadrupole_coupling_size_MHz": 66.9, "highest_NQR_line_MHz": 33.5}, "Cl": {"Vzz_1e21_V_per_m2": 3.26, "asymmetry": 0.08, "Vzz_axis": "towards a neighbouring Pu", "isotope": "35Cl", "quadrupole_coupling_size_MHz": 6.44, "highest_NQR_line_MHz": 3.22}}}, "structure": {"cell": {"a": 13.439, "b": 7.194, "c": 7.561, "beta": 126.68}, "sites": [["Tl", "4i", 0.2355, 0, 0.7678], ["Pu", "2a", 0, 0, 0], ["Br", "4i", 0.2521, 0, 0.3362], ["Cl", "8j", 0.0458, 0.2471, 0.8057]], "relaxed_in": "r²SCAN+U (U = 1 eV on Pu)", "starting_structure": "a calculated one from the Alexandria database"}, "ground_state": {"method": "r²SCAN+U", "program": "dft", "energy_above_hull_meV_per_atom": 39, "magnetic_order": "ferromagnetic", "kind_of_order_is_decided_in_this_method": false}, "notes_on_the_results": {"notes": ["In 10²¹ V/m², Vzz comes out as −32.7 (asymmetry 0.33) at Pu. That isn't given as a value, since the f shell may be partly filled, and this calculation can't be relied on for which of its orbitals are filled.", "Among the atoms of Cl, Vzz lies along 2 different directions.", "By Löwdin's projections, Cl's p orbital along the axis of Vzz holds 1.74 electrons, and the two across it 1.81 each on average. These counts move charge from anions to cations, so they compare only between sites with like neighbours, and to about 0.03 electron. In our tests an imbalance of under 0.2 electron followed the gradient poorly.", "Where the asymmetry is near 1, Vzz's sign and axis say little.", "The remaining notes are on the crystal's structure and ground state.", "The ground state's moments on plutonium are the spins alone, without the orbital moments that spin–orbit coupling brings. The real moments on plutonium, and their order, may be quite different, or they may vanish.", "The magnetic order is undecided, since the lowest states are too close to rank with confidence. The spins lie 7.2 Å or more apart and hardly couple, so they would be paramagnetic at all but the lowest temperatures.", "The gap depends on the order: in r²SCAN+U and on the same k-points, another state, with opposed spins and no net moment, has a gap that is 0.05 eV wider.", "The electrons with a U may settle in several states, and this is the lowest that a search found in this cell."]}, "run_times": {"this_property": ["r²SCAN+U single point with electric field gradients (9 atoms, 144 k-points, spin-polarised): 33 s on 16 vCPUs (Intel Xeon).", "r²SCAN+U single point (9 atoms, 144 k-points, spin-polarised): 30 s on 16 vCPUs (Intel Xeon).", "Together these used 17 vCPU-minutes."]}}